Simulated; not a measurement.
{"formula": "ZrWAl", "space_group": "Imma", "property": "orbital make-up of the electronic states", "method": {"name": "r²SCAN, with Löwdin's projections of the states", "program": "our DFT code", "known_error": "In our tests on 61 crystals, our DFT code and VASP agreed within 0.05 eV on a centre and 1 point on a share nine times in ten, but another choice of orbitals often changes a share by 10 to 60% of itself, and typically moves a centre by 0.1 eV, or by 0.3 for an early metal's d and 0.7 for a metal's p."}, "notes": ["Our DFT code projects the states on free atoms' orbitals, made orthogonal by Löwdin's method, and our own script averages over energy, so counts and shares are approximate.", "A shell's centre is the mean energy of the middle 80% of its filled states, over all its element's atoms, and its marks are the means around their 10% and 90% points. Its count includes its share of the bonds, so a formally empty shell has one too.", "Energies are from the Fermi level, and states are counted down to −17 eV. A shell may have gaps between its marks, so its centre is a mean and needn't be a level. Weight in a distant band can pull a mark far out, and the centre too.", "Densities of states are of both spins, and are converged to about 5%, except beside narrow peaks and in dips. Those at the Fermi level are averaged over about 0.1 eV, so beside a steep edge they take in its tail.", "The rest of the states lies in shells that aren't named, such as most elements' outer s, or in no orbital, as between the atoms. Most metals' empty p shells aren't projected on, so their neighbours' counts and shares take in part of that weight.", "These states are calculated without spin–orbit coupling, which would split W 5d."], "values": {"filled_shells": {"Zr 4d": {"electrons_per_atom": 3.0, "centre_eV": -1.75, "lower_mark_eV": -4.4, "upper_mark_eV": -0.3}, "W 5d": {"electrons_per_atom": 5.1, "centre_eV": -2.18, "lower_mark_eV": -4.2, "upper_mark_eV": -0.7}, "Al 3p": {"electrons_per_atom": 2.4, "centre_eV": -3.07, "lower_mark_eV": -6.2, "upper_mark_eV": -1.0}}, "states_at_the_fermi_level_per_eV_per_atom": 0.75, "mean_states_per_eV_per_atom_in_ranges_from_the_fermi_level": {"−1.5 to 0 eV": 0.87, "−0.3 to 0 eV": 0.68, "0 to 0.3 eV": 0.77, "0 to 1.5 eV": 0.67}, "shares_at_the_fermi_level_percent": {"Zr 4d": 51, "W 5d": 30, "Al 3p": 7, "the rest": 12}, "states_at_the_fermi_level_per_eV_per_atom_of_its_element": {"Zr 4d": 1.16, "W 5d": 0.67, "Al 3p": 0.17}}, "structure": {"cell": {"a": 5.294, "b": 5.349, "c": 7.611}, "sites": [["Zr", "4e", 0, 0.25, 0.6193], ["W", "4c", 0.25, 0.25, 0.25], ["Al", "4a", 0, 0, 0]], "relaxed_in": "r²SCAN", "starting_structure": "a calculated one from the Alexandria database"}, "ground_state": {"method": "r²SCAN", "program": "our DFT code", "energy_above_hull_meV_per_atom": 83, "magnetic_order": "none"}, "notes_on_the_results": {"notes": ["Within 1.5 eV of the Fermi level the density of states, per eV and atom and averaged over about 0.1 eV, is highest (1.39) at the lower end of that range. Within 1.5 eV of the Fermi level it is lowest (0.53) at the upper end of that range."]}, "run_times": {"this_property": ["Our DFT code, r²SCAN single point with density of states (6 atoms, 9×9×9 k-mesh, 17×17×17 k-mesh for the density of states): 15 s on 16 vCPUs (Intel Xeon)."]}}